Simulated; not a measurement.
{"formula": "La4CuGa3", "space_group": "P4/mmm", "property": "orbital make-up of the electronic states", "method": {"name": "r²SCAN, with Löwdin's projections of the states", "program": "our DFT code", "known_error": "In our tests on 61 crystals, our DFT code and VASP agreed within 0.05 eV on a centre and 1 point on a share nine times in ten, but another choice of orbitals often changes a share by 10 to 60% of itself, and typically moves a centre by 0.1 eV, or by 0.3 for an early metal's d and 0.7 for a metal's p."}, "notes": ["Our DFT code projects the states on free atoms' orbitals, made orthogonal by Löwdin's method, and our own script averages over energy, so counts and shares are approximate.", "A shell's centre is the mean energy of the middle 80% of its filled states, over all its element's atoms, and its marks are the means around their 10% and 90% points. Its count includes its share of the bonds, so a formally empty shell has one too.", "Energies are from the Fermi level, and states are counted down to −12 eV, or −17 for La 5d, Ga 4s and Ga 4p. A shell may have gaps between its marks, so its centre is a mean and needn't be a level. Weight in a distant band can pull a mark far out, and the centre too.", "Densities of states are of both spins, and are converged to about 5%, except beside narrow peaks and in dips. Those at the Fermi level are averaged over about 0.1 eV, so beside a steep edge they take in its tail.", "The rest of the states lies in shells that aren't named, such as most elements' outer s, or in no orbital, as between the atoms. Most metals' empty p shells aren't projected on, so their neighbours' counts and shares take in part of that weight.", "The d shell of La is wide enough to take in part of the neighbours' states, so its weight in the filled states and at the Fermi level can be too high.", "The f shell of La is empty in the free atom, so its count is mixed in from other states, and its weight in the filled states and at the Fermi level depends much on the projection."], "values": {"filled_shells": {"La 5d": {"electrons_per_atom": 2.2, "centre_eV": -1.8, "lower_mark_eV": -5.5, "upper_mark_eV": -0.2}, "La 4f": {"electrons_per_atom": 0.2, "centre_eV": -1.07, "lower_mark_eV": -3.7, "upper_mark_eV": -0.2}, "Cu 3d": {"electrons_per_atom": 9.7, "centre_eV": -2.91, "lower_mark_eV": -3.1, "upper_mark_eV": -2.5}, "Ga 4s": {"electrons_per_atom": 1.2, "centre_eV": -5.82, "lower_mark_eV": -6.5, "upper_mark_eV": -4.0}, "Ga 4p": {"electrons_per_atom": 1.9, "centre_eV": -1.35, "lower_mark_eV": -3.4, "upper_mark_eV": -0.3}}, "states_at_the_fermi_level_per_eV_per_atom": 0.68, "mean_states_per_eV_per_atom_in_ranges_from_the_fermi_level": {"−1.5 to 0 eV": 0.78, "−0.3 to 0 eV": 1.02, "0 to 0.3 eV": 0.59, "0 to 1.5 eV": 0.97}, "shares_at_the_fermi_level_percent": {"La 5d": 59, "Ga 4p": 22, "La 4f": 7, "Cu 3d": 3, "Ga 4s": 2, "the rest": 7}, "states_at_the_fermi_level_per_eV_per_atom_of_its_element": {"La 5d": 0.81, "La 4f": 0.094, "Cu 3d": 0.14, "Ga 4s": 0.033, "Ga 4p": 0.4}}, "structure": {"cell": {"a": 3.662, "c": 15.631}, "sites": [["La", "2g", 0, 0, 0.1183], ["La", "2g", 0, 0, 0.3716], ["Cu", "1c", 0.5, 0.5, 0], ["Ga", "1d", 0.5, 0.5, 0.5], ["Ga", "2h", 0.5, 0.5, 0.2412]], "relaxed_in": "r²SCAN", "starting_structure": "a calculated one from the Alexandria database"}, "ground_state": {"method": "r²SCAN", "program": "our DFT code", "energy_above_hull_meV_per_atom": 80, "magnetic_order": "none"}, "notes_on_the_results": {"notes": ["Within 1.5 eV of the Fermi level the density of states, per eV and atom and averaged over about 0.1 eV, is highest (1.69) at +1.35 eV. Within 1.5 eV of the Fermi level it is lowest (0.52) at +0.25 eV."]}, "run_times": {"this_property": ["Our DFT code, r²SCAN single point with density of states (8 atoms, 300 k-points, 1,620-point k-mesh for the density of states): 18 s on 16 vCPUs (AMD EPYC)."]}}